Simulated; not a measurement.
{"formula": "Bi2TeSe2", "space_group": "R-3m", "property": "core-level shift in X-ray photoemission", "of": {"line": "Bi 4f", "reference": "bismuth, in space group 166"}, "method": {"name": "r²SCAN without spin–orbit coupling, with a core electron taken out of one atom in a supercell of 80 atoms, and the valence electrons relaxed (ΔSCF). Our own script subtracts the reference crystal's result", "program": "VASP 6.6.1, with our DFT code and pydefect 0.10.1 for a charged supercell's images", "known_error": "In our tests on 31 lines of mostly covalent crystals with a gap and no oxygen or halogen, it missed the measured shifts by 0.3 eV on average, usually too high, and by about 0.9 in diamond, AlN and ZnS, while in ionic oxides most shifts were about 1 eV too high."}, "notes": ["The hole leaves the supercell charged. The screening part includes a correction of +0.08 eV for its periodic images, with the electrons' permittivity of 13.1 to 21.6 that our DFT code gives in r²SCAN.", "Counted from the valence band's top, as the known error's measurements of such crystals are too, a shift tells as much of that top as of the atom's charge. Counted from the Fermi level, as most spectra are, the line would lie higher by up to that top's real distance from the conduction band. The top is r²SCAN's, whose error differs between kinds of state, so a small shift between two crystals with unlike tops may be the functional's.", "If the valence band's top is mainly of the p states of Te, spin–orbit coupling would raise it, and the shift with it, by tenths of an eV.", "A positive shift is a higher binding energy than the reference's. The initial-state part is from the level's depth in the ground state, and the screening part is positive where the hole is screened less well than in the reference. Satellites, vibrations and surfaces are left out.", "The level's depth is from the crystal's own cell, and the screening part from two runs of the supercell with the same settings, with the hole and without. There the hole's atom is a species of its own, and the others may have softer PAW files.", "The reference was calculated at its measured structure.", "The remaining notes are on the crystal's structure and ground state.", "The ground state's two gaps alone don't show whether spin–orbit coupling has inverted the bands.", "Without spin–orbit coupling, the gap in r²SCAN+rVV10 of a compound of Pb, Bi or Po can be far wider than the real one, as it is in PbTe and Bi₂Te₃.", "With spin–orbit coupling a gap in r²SCAN+rVV10 is usually too narrow, unless the bands are inverted, so it needn't be nearer the real one than the gap without."], "caution": "Some of these results are doubtful; see the notes after them.", "values": {"binding_energy_from_the_valence_band_top_eV": 157.49, "binding_energy_shift_eV": 0.49, "initial_state_part_eV": 0.27, "screening_part_eV": 0.22, "counted_from": "the valence band's top", "reference_counted_from": "the Fermi level"}, "structure": {"cell": {"a": 4.236, "c": 29.873}, "sites": [["Bi", "6c", 0, 0, 0.4043], ["Te", "3a", 0, 0, 0], ["Se", "6c", 0, 0, 0.2122]], "relaxed_in": "r²SCAN+rVV10", "starting_structure": "a calculated one from the Materials Project"}, "ground_state": {"method": "r²SCAN+rVV10", "program": "our DFT code", "energy_above_hull_meV_per_atom": 41, "magnetic_order": "none"}, "notes_on_the_results": {"notes": ["In the supercell of the reference, bismuth, the hole raises the Fermi level by 0.3 eV, so these energies may all be too low by up to that much.", "The remaining notes are on the crystal's structure and ground state.", "Another structure of this formula, one from the Materials Project in space group R3m, lies 40 meV per atom below the crystal."]}, "run_times": {"this_property": ["Our DFT code, r²SCAN DFPT permittivity and Born charges with their ground state (5 atoms, 338 k-points, 1,352-point k-mesh for the density and further k-points of its own for the field's response): 37 s on 16 vCPUs (AMD EPYC).", "pydefect, image-charge correction: 2 s on 4 vCPUs (AMD EPYC).", "Its runs, timed or not, include those on its reference."]}}